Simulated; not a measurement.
{"formula": "AgIn5Se8", "space_group": "P-42m", "property": "lattice thermal conductivity", "of": {"temperature_K": 300}, "method": {"name": "the phonons' Boltzmann equation with three-phonon, four-phonon and isotope scattering, and wave-like tunnelling between branches, on forces from r²SCAN+rVV10", "program": "The DFT code, phono3py 4.13 and FourPhonon 1.3, with our own scripts for the force constants", "known_error": "In our test of r²SCAN near 300 K on 44 crystals that are bonded in three dimensions, it lay typically 13% above single crystals' measured values and 50% above polycrystals', and one in ten was off by a factor of 2."}, "notes": ["The conductivity is a mean over directions, for the perfect lattice as it is at 0 K, whether or not that survives to this temperature.", "The force constants were fitted to the forces in 100 randomly displaced supercells, with Born charges found by perturbation theory with r²SCAN.", "The strongest bonds set the cubic forces' share, which says little of a loosely held atom.", "The carriers' medians are weighted by the heat that each mode carries, and that of the free path needn't be the product of the other two. These medians follow whichever modes still carry the heat, so more scattering can raise them.", "The carriers' speed along a direction is only its part that way, and the figures that name no direction are of the mean.", "Branches are counted from the lowest at each wavevector.", "The phonons' mesh has 605 wavevectors, and a listed mode's share of the heat is that of all its equivalent wavevectors together. The modes nearest Γ also stand for the longer waves that the mesh misses, so their shares, and those of the lowest frequencies, depend on the mesh. The four-phonon rates are sampled at random, so the lifetime and share of a mode that is scattered mostly that way can be far off.", "Tunnelling between branches is in the conductivity, and is left out of the shares of the heat and of the medians.", "The grains' walls are taken to scatter every phonon. The values by axis within one grain have the bulk crystal's tunnelling.", "An element's sites are numbered in the order in which the structure lists them.", "Wavevectors q are in the reciprocal axes of the conventional cell.", "The remaining notes are on the crystal's structure and ground state.", "A real form can lie above another if it is made at high pressure or temperature. DFT can also misrank two forms, as r²SCAN puts rutile above anatase, and hcp Co above bcc.", "r²SCAN+rVV10 puts Cu's and Ag's filled d levels too high, so such a compound's gap is typically 0.6 to 1.1 eV too narrow, and can close."], "values": {"conductivity_W_per_m_K": 1.9, "conductivity_by_axis_W_per_m_K": {"a": 2.4, "b": 2.4, "c": 0.91}, "isotopically_pure_conductivity_W_per_m_K": 1.9, "conductivity_in_100_nm_grains_W_per_m_K": 1.3, "conductivity_by_axis_within_one_100_nm_grain_W_per_m_K": {"a": 1.7, "b": 1.7, "c": 0.51}, "frequency_below_which_heat_is_carried_in_100_nm_grains_cm-1": {"50%": 40, "90%": 69}, "percent_of_heat_by_the_lowest_three_branches_in_100_nm_grains": 43, "lattice_thermal_diffusivity_mm2_per_s": 1.3, "isochoric_heat_capacity_MJ_per_m3_K": 1.41, "heat_carriers": {"median_free_path_nm": 22, "median_speed_km_per_s": 1.4, "median_lifetime_ps": 15, "percent_of_heat_capacity_that_carries_half_the_heat": 1.4}, "heat_carriers_along_the_best_direction": {"median_speed_km_per_s": 1.0, "median_lifetime_ps": 13, "percent_of_heat_capacity_that_carries_half_the_heat": 1.3}, "heat_carriers_along_the_worst_direction": {"median_speed_km_per_s": 1.1, "median_lifetime_ps": 40, "percent_of_heat_capacity_that_carries_half_the_heat": 0.13}, "frequency_below_which_heat_is_carried_cm-1": {"50%": 29, "90%": 65}, "percent_of_heat_by_frequency_cm-1": {"0 to 10": 11, "10 to 20": 23, "20 to 30": 17, "30 to 40": 10, "40 to 50": 12, "50 to 60": 12, "60 to 70": 9, "70 to 80": 2, "over 80": 4}, "percent_of_heat_by_branch": {"1": 24, "2": 19, "3": 15, "4": 3, "5": 3, "6": 2, "7 to 42": 34}, "modes_that_carry_the_most_heat": [{"branch": 1, "at": "q = (1/11, 0, 0)", "equivalent_wavevectors": 4, "frequency_cm-1": 9, "speed_km_per_s": 1.8, "lifetime_ps": 160, "percent_of_heat": 3.9}, {"branch": 3, "at": "q = (1/11, 0, 0)", "equivalent_wavevectors": 4, "frequency_cm-1": 16, "speed_km_per_s": 2.9, "lifetime_ps": 66, "percent_of_heat": 3.9}, {"branch": 2, "at": "q = (1/11, 0, 0)", "equivalent_wavevectors": 4, "frequency_cm-1": 11, "speed_km_per_s": 2.0, "lifetime_ps": 100, "percent_of_heat": 3.1}, {"branch": 1, "at": "q = (1/11, 0, 1/5)", "equivalent_wavevectors": 8, "frequency_cm-1": 10, "speed_km_per_s": 1.3, "lifetime_ps": 150, "percent_of_heat": 3.0}, {"branch": 3, "at": "q = (1/11, 0, 1/5)", "equivalent_wavevectors": 8, "frequency_cm-1": 23, "speed_km_per_s": 2.6, "lifetime_ps": 34, "percent_of_heat": 3.0}, {"branch": 2, "at": "q = (1/11, 0, 1/5)", "equivalent_wavevectors": 8, "frequency_cm-1": 17, "speed_km_per_s": 2.0, "lifetime_ps": 42, "percent_of_heat": 2.2}, {"branch": 2, "at": "q = (1/11, 1/11, 1/5)", "equivalent_wavevectors": 8, "frequency_cm-1": 14, "speed_km_per_s": 1.5, "lifetime_ps": 75, "percent_of_heat": 1.9}, {"branch": 1, "at": "q = (2/11, 1/11, 1/5)", "equivalent_wavevectors": 16, "frequency_cm-1": 18, "speed_km_per_s": 1.7, "lifetime_ps": 31, "percent_of_heat": 1.7}], "heat_capacity_weighted_anharmonic_linewidth_percent_of_frequency": 1.9, "cubic_forces_at_classical_thermal_displacements_percent_of_harmonic": 20, "four_phonon_percent_of_heat_carrying_phonons_scattering": 22, "tunnelling_percent_of_conductivity": 6}, "structure": {"cell": {"a": 5.799, "c": 11.761}, "sites": [["Ag", "1a", 0, 0, 0], ["In", "1b", 0.5, 0.5, 0.5], ["In", "4m", 0, 0.5, 0.2453], ["Se", "4n", 0.225, 0.225, 0.3883], ["Se", "4n", 0.2754, 0.2754, 0.8836]], "relaxed_in": "r²SCAN+rVV10", "starting_structure": "a measured one from the Crystallography Open Database"}, "ground_state": {"method": "r²SCAN+rVV10", "program": "dft", "energy_above_hull_meV_per_atom": 6, "magnetic_order": "none"}, "notes_on_the_results": {"notes": ["The conductivity would be 30% higher without four-phonon scattering, and 2% lower in the relaxation-time approximation.", "Our own correction for the longest sound waves, which phono3py's mesh samples poorly, gives 11% of the conductivity.", "Tunnelling isn't calculated again for the mean values without four-phonon scattering, with one isotope of each element and in grains, but is held at 0.12 W/(m K).", "By the fitted force constants, the lowest optical mode at Γ is 33 cm⁻¹, moving the atoms mostly perpendicular to c, with 47% of its kinetic energy on Ag, 40% on Se (35% on Se2) and 13% on In; and the lowest mode of the waves that double the cell, at Z, is 19 cm⁻¹, moving the atoms mostly perpendicular to c, with 48% of its kinetic energy on In (35% on In2 and 12% on In1) and 45% on Se (29% on Se1 and 16% on Se2). Under 40 cm⁻¹ the fit can be off by tens of cm⁻¹, and can hide a weak instability.", "A separate calculation of its harmonic spectrum, by frozen waves, found no imaginary mode at its own wavevectors.", "The remaining notes are on the crystal's structure and ground state.", "The crystal lies 6 meV per atom above another structure of this formula, one built by analogy with a form of AgIn₅S₈, in space group F-43m."]}, "run_times": {"this_property": ["Drawing of randomly displaced supercells: 1 s on 4 vCPUs (AMD EPYC).", "r²SCAN+rVV10 single point, 104 runs: from 12 s (42 atoms, 6 k-points) to 62 s (70 atoms, 8 k-points) on 16 vCPUs (AMD EPYC), summing to 51 min.", "r²SCAN DFPT permittivity and Born charges with their ground state (14 atoms, 100 k-points, 405-point k-mesh for the density and further k-points of its own for the field's response): 3.0 min on 16 vCPUs (AMD EPYC).", "phono3py and FourPhonon, phonon Boltzmann transport with three-phonon scattering and randomly sampled four-phonon processes, after a fit of force constants to given forces (14 atoms, 605 three-phonon q-points): 3.4 min on 16 vCPUs (Intel Xeon).", "Together these used 15 vCPU-hours."]}}